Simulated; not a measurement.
{"formula": "AuSbP2F12", "space_group": "P2_1/c", "property": "orbital make-up of the electronic states", "method": {"name": "r²SCAN+rVV10, with Löwdin's projections of the states", "program": "our DFT code", "known_error": "In our tests on 61 crystals, our DFT code and VASP agreed within 0.05 eV on a centre and 1 point on a share nine times in ten, but another choice of orbitals often changes a share by 10 to 60% of itself, and typically moves a centre by 0.1 eV, or by 0.3 for an early metal's d and 0.7 for a metal's p."}, "notes": ["Our DFT code projects the states on free atoms' orbitals, made orthogonal by Löwdin's method, and our own script averages over energy, so counts and shares are approximate.", "A shell's centre is the mean energy of the middle 80% of its filled states, over all its element's atoms, and its marks are the means around their 10% and 90% points. Its count includes its share of the bonds, so a formally empty shell has one too.", "What a shell has below the lowest energy that is counted, as in the 2s bands of N, O and F, is left out, so its count can be short.", "Energies are from the valence-band top, and states are counted down to −12 eV, or −17 for Sb 5s. A shell may have gaps between its marks, so its centre is a mean and needn't be a level. Weight in a distant band can pull a mark far out, and the centre too.", "The shares of the highest filled and the lowest empty state are means over any states that are degenerate with them. Those within 0.3 eV can differ, since a flatter band nearby can outweigh that state.", "The rest of the states lies in shells that aren't named, such as most elements' outer s, or in no orbital, as between the atoms. Most metals' empty p shells aren't projected on, so their neighbours' counts and shares take in part of that weight.", "These states are calculated without spin–orbit coupling, which would split Au 5d and Sb 5p.", "The remaining notes are on the crystal's structure and ground state.", "In a crystal of molecules, the gap in r²SCAN+rVV10 was typically 35 to 45% narrower than by G₀W₀ in our tests.", "With spin–orbit coupling a gap in r²SCAN+rVV10 is usually too narrow, so it needn't be nearer the real one than the gap without."], "structure": {"cell": {"a": 8.04, "b": 8.63, "c": 7.988, "beta": 118.63}, "sites": [["Au", "2a", 0, 0, 0], ["Sb", "2c", 0, 0, 0.5], ["P", "4e", 0.3184, 0.0272, 0.159], ["F", "4e", 0.1413, 0.6067, 0.9024], ["F", "4e", 0.1613, 0.1743, 0.5519], ["F", "4e", 0.1664, 0.5805, 0.2449], ["F", "4e", 0.4042, 0.1122, 0.351], ["F", "4e", 0.4135, 0.1113, 0.0585], ["F", "4e", 0.4306, 0.6251, 0.7163]], "relaxed_in": "r²SCAN+rVV10", "starting_structure": "a calculated one from the Materials Project"}, "values": {"filled_shells": {"Au 5d": {"electrons_per_atom": 9.6, "centre_eV": -1.86, "lower_mark_eV": -4.4, "upper_mark_eV": -0.7}, "Sb 5s": {"electrons_per_atom": 0.6, "centre_eV": -8.61, "lower_mark_eV": -8.6, "upper_mark_eV": -8.2}, "Sb 5p": {"electrons_per_atom": 0.8, "centre_eV": -5.36, "lower_mark_eV": -5.7, "upper_mark_eV": -4.0}, "P 3p": {"electrons_per_atom": 1.4, "centre_eV": -6.33, "lower_mark_eV": -8.1, "upper_mark_eV": -1.7}, "F 2p": {"electrons_per_atom": 5.5, "centre_eV": -4.61, "lower_mark_eV": -8.1, "upper_mark_eV": -2.5}}, "shares_within_0.3_eV_of_the_valence_band_top_percent": {"Au 5d": 41, "F 2p": 16, "P 3p": 5, "the rest": 37}, "shares_within_0.3_eV_of_the_conduction_band_bottom_percent": {"Sb 5s": 31, "F 2p": 25, "P 3p": 25, "Sb 5p": 1, "the rest": 18}, "shares_of_the_highest_filled_state_percent": {"Au 5d": 41, "F 2p": 17, "P 3p": 6, "the rest": 36}, "shares_of_the_lowest_empty_state_percent": {"Sb 5s": 30, "P 3p": 27, "F 2p": 24, "the rest": 19}}, "ground_state": {"method": "r²SCAN+rVV10", "program": "our DFT code", "energy_above_hull_meV_per_atom": 111, "magnetic_order": "none"}, "run_times": {"this_property": ["Our DFT code, r²SCAN+rVV10 single point with density of states (32 atoms, 48 k-points, 448-point k-mesh for the density of states): 2.2 min on 16 vCPUs (Intel Xeon)."]}}